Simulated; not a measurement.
{"material": "amorphous Zr₀.₇Ta₀.₃O₂.₁₅ on SiGe₃", "family": "amorphous insulators on silicon, germanium and other cubic channels", "design": {"channel": "SiGe3", "host": "Zr", "guest": "Ta", "share": 0.3, "nitrogen": 0}, "what": "one cell of amorphous Zr₀.₇Ta₀.₃O₂.₁₅", "formula": "Ta10Zr23O71", "method": "Quenched from the melt with the learned potential PET-MAD, which also gave the vibrations, and relaxed with its cell in r²SCAN (our DFT code). The gap with vibrations is from one snapshot, so its difference from the gap at rest is noisy. A gap is at Γ. It passes over one filled level for every 20 anions, and up to as many empty ones that are spread over fewer than ten atoms. The optical permittivity is from r²SCAN in VASP.", "check_against_measurements": {"summary": "This method failed its check, against internal photoemission from one group on 12 channels and photoemission from seven groups on silicon. Between channels, a change in the insulator's conduction edge over the channel's valence edge was 0.68 eV off (root mean square), where 0.5 was allowed and predicting no change gives 0.70. A change of insulator was 0.69 eV off for electrons, against 0.64, and 0.87 for holes, against 0.92. Without silica, both were about twice as far off as predicting no change. Against internal photoemission, the conduction edges of insulators other than silica lay 0.5 eV too low on silicon, on average, and 0.5 eV too high on germanium. Barriers for holes were 0.7 eV too high on average, and Al₂O₃'s and HfO₂'s on silicon 0.9 to 2.3 eV too high. Nine of the alloy channels weren't compared, SiGe among them. The channel's gap, which the barrier for electrons subtracts, is unchecked, as are the density, the permittivity and the bonds.", "properties": {}}, "caveats": ["By our own rule, a cell is partly crystallised if its cations' strongest Bragg peak is over half a perfect crystal's. Glassy ones have 0.15 to 0.4 of it, and some lie between.", "The hybrid's gaps of these glasses can miss those of real films by about 2 eV either way. Silica's is 9.9 eV against a measured 8.9 (Afanas'ev and Stesmans, 2000)."], "quench_ps": 13.8, "partly_crystallised": false, "density_g_cm3": 5.603, "optical_permittivity_zz": 4.064, "gap_ev": {"r2scan": 4.185, "hse06": 5.271, "dielectric_dependent_pbe0": 6.001, "dielectric_dependent_pbe0_with_vibrations": 5.744}, "cations": {"Ta": {"anions_around": 5.4, "median_bond_angstrom": 1.92}, "Zr": {"anions_around": 6.391, "median_bond_angstrom": 2.13}}, "largest_force_left_ev_angstrom": 0.037, "structure_from_learned_potential": {"lattice_angstrom": [[11.469, 0.0, 0.0], [0.0, 11.469, 0.0], [0.0, 0.0, 11.469]], "sites_fractional": [["O", 0.3765, 0.2863, 0.5753], ["Ta", 0.6416, 0.4152, 0.2732], ["Zr", 0.6396, 0.5617, 0.5537], ["O", 0.968, 0.4635, 0.7431], ["Ta", 0.373, 0.6968, 0.4167], ["O", 0.7316, 0.2937, 0.3666], ["O", 0.4356, 0.9938, 0.8433], ["Ta", 0.2901, 0.9324, 0.8001], ["O", 0.35, 0.5938, 0.7125], ["O", 0.1485, 0.0363, 0.4725], ["Zr", 0.1179, 0.8813, 0.5698], ["O", 0.25, 0.2795, 0.3058], ["O", 0.8716, 0.1433, 0.2012], ["O", 0.7492, 0.7001, 0.5613], ["O", 0.1168, 0.5617, 0.2741], ["Zr", 0.1961, 0.6563, 0.7733], ["O", 0.4913, 0.2834, 0.7924], ["O", 0.9299, 0.2389, 0.9989], ["Zr", 0.1113, 0.1475, 0.9309], ["O", 0.4522, 0.1493, 0.0535], ["O", 0.9457, 0.4732, 0.9935], ["Zr", 0.977, 0.2884, 0.1777], ["O", 0.4227, 0.4807, 0.9003], ["O", 0.906, 0.8264, 0.3376], ["O", 0.1304, 0.2283, 0.5934], ["O", 0.5658, 0.5458, 0.7209], ["O", 0.7042, 0.5173, 0.385], ["O", 0.1398, 0.6088, 0.9249], ["O", 0.9307, 0.582, 0.4492], ["O", 0.6951, 0.1379, 0.9758], ["Zr", 0.7378, 0.2941, 0.6445], ["Zr", 0.5172, 0.2435, 0.466], ["Zr", 0.4727, 0.6545, 0.8295], ["O", 0.6607, 0.3074, 0.14], ["O", 0.4833, 0.6672, 0.01], ["O", 0.5713, 0.5212, 0.1551], ["O", 0.7257, 0.7369, 0.0376], ["Zr", 0.9047, 0.6233, 0.634], ["O", 0.8789, 0.4181, 0.2414], ["Zr", 0.4283, 0.4141, 0.699], ["O", 0.8944, 0.276, 0.56], ["O", 0.4081, 0.8544, 0.4179], ["O", 0.5024, 0.383, 0.3445], ["O", 0.7108, 0.7289, 0.2604], ["O", 0.7675, 0.3591, 0.8172], ["Zr", 0.5673, 0.7274, 0.162], ["Ta", 0.0953, 0.3784, 0.6609], ["O", 0.965, 0.0433, 0.896], ["O", 0.9952, 0.2603, 0.356], ["Zr", 0.0829, 0.5554, 0.0816], ["Ta", 0.8559, 0.7761, 0.1928], ["O", 0.785, 0.9338, 0.8835], ["Zr", 0.0061, 0.1449, 0.4877], ["Zr", 0.8456, 0.0631, 0.0399], ["O", 0.0721, 0.4276, 0.5018], ["Zr", 0.2828, 0.1939, 0.1545], ["O", 0.2854, 0.9484, 0.6304], ["O", 0.7898, 0.916, 0.6489], ["Zr", 0.8868, 0.4091, 0.4197], ["O", 0.7952, 0.4711, 0.5935], ["O", 0.237, 0.4112, 0.7211], ["O", 0.667, 0.9514, 0.3984], ["O", 0.9702, 0.7841, 0.5591], ["O", 0.6967, 0.0342, 0.1707], ["Zr", 0.4026, 0.1651, 0.8763], ["Ta", 0.606, 0.1586, 0.1083], ["O", 0.5627, 0.1497, 0.2972], ["O", 0.6076, 0.7667, 0.8099], ["Ta", 0.9154, 0.3654, 0.878], ["O", 0.1972, 0.9908, 0.9196], ["O", 0.8733, 0.0374, 0.4453], ["Zr", 0.1058, 0.6031, 0.444], ["Ta", 0.7492, 0.7766, 0.8817], ["O", 0.3363, 0.7746, 0.8382], ["Ta", 0.4236, 0.5073, 0.0601], ["Zr", 0.7446, 0.1055, 0.3397], ["Zr", 0.7967, 0.8603, 0.4803], ["O", 0.2066, 0.7521, 0.4683], ["O", 0.4292, 0.6646, 0.2691], ["O", 0.2825, 0.5404, 0.4215], ["O", 0.8565, 0.6883, 0.7968], ["Zr", 0.468, 0.986, 0.3209], ["O", 0.491, 0.6445, 0.5111], ["O", 0.3818, 0.3665, 0.1391], ["Zr", 0.2594, 0.4442, 0.2678], ["O", 0.6571, 0.1718, 0.5396], ["O", 0.5792, 0.3827, 0.5794], ["O", 0.2792, 0.5624, 0.1118], ["O", 0.4185, 0.0938, 0.4699], ["Ta", 0.8749, 0.0138, 0.7483], ["O", 0.0927, 0.604, 0.6371], ["O", 0.8881, 0.9066, 0.1029], ["O", 0.0473, 0.2753, 0.8078], ["O", 0.3362, 0.054, 0.2345], ["O", 0.0084, 0.0194, 0.6498], ["O", 0.9637, 0.6713, 0.1358], ["O", 0.1247, 0.3884, 0.1384], ["Zr", 0.28, 0.1245, 0.5749], ["O", 0.1439, 0.8229, 0.7376], ["O", 0.8014, 0.1511, 0.7351], ["O", 0.5117, 0.8821, 0.1851], ["O", 0.2666, 0.2315, 0.9659], ["O", 0.1121, 0.1516, 0.1087], ["O", 0.2736, 0.1266, 0.7566]]}, "structure_after_r2scan": {"lattice_angstrom": [[11.459, 0.174, 0.151], [0.174, 11.661, 0.12], [0.151, 0.12, 11.192]], "sites_fractional": [["O", 0.3805, 0.2874, 0.5728], ["Ta", 0.6569, 0.4202, 0.2658], ["Zr", 0.6413, 0.5653, 0.5516], ["O", 0.9702, 0.4612, 0.7476], ["Ta", 0.3716, 0.6991, 0.41], ["O", 0.7242, 0.2889, 0.3709], ["O", 0.4372, 0.9877, 0.8413], ["Ta", 0.292, 0.9348, 0.795], ["O", 0.3457, 0.5913, 0.7138], ["O", 0.1489, 0.042, 0.4639], ["Zr", 0.1175, 0.888, 0.5649], ["O", 0.2601, 0.274, 0.3211], ["O", 0.8737, 0.1457, 0.2082], ["O", 0.7486, 0.7021, 0.5629], ["O", 0.1091, 0.5598, 0.2762], ["Zr", 0.1927, 0.6647, 0.7727], ["O", 0.496, 0.279, 0.79], ["O", 0.9307, 0.2285, 0.9988], ["Zr", 0.114, 0.1439, 0.9367], ["O", 0.455, 0.1511, 0.0516], ["O", 0.953, 0.4495, 0.0115], ["Zr", 0.9706, 0.2923, 0.1719], ["O", 0.4254, 0.4754, 0.9009], ["O", 0.8926, 0.8133, 0.3383], ["O", 0.1293, 0.2285, 0.5878], ["O", 0.5659, 0.5426, 0.7205], ["O", 0.7133, 0.5147, 0.3882], ["O", 0.1346, 0.6072, 0.9249], ["O", 0.9303, 0.5835, 0.4529], ["O", 0.6987, 0.1423, 0.9766], ["Zr", 0.7323, 0.2944, 0.6504], ["Zr", 0.5241, 0.2496, 0.4625], ["Zr", 0.4708, 0.6548, 0.8234], ["O", 0.66, 0.3116, 0.1333], ["O", 0.4713, 0.6639, 0.0046], ["O", 0.5741, 0.523, 0.149], ["O", 0.7126, 0.7503, 0.0145], ["Zr", 0.9029, 0.6182, 0.6393], ["O", 0.8571, 0.4154, 0.2403], ["Zr", 0.4291, 0.4132, 0.6993], ["O", 0.8921, 0.2796, 0.5623], ["O", 0.4123, 0.8523, 0.4192], ["O", 0.5148, 0.3898, 0.3407], ["O", 0.7025, 0.7165, 0.2464], ["O", 0.7686, 0.3568, 0.825], ["Zr", 0.5637, 0.7324, 0.1445], ["Ta", 0.0996, 0.3741, 0.6609], ["O", 0.9698, 0.0402, 0.8972], ["O", 0.9949, 0.2711, 0.3545], ["Zr", 0.0831, 0.5498, 0.0866], ["Ta", 0.8482, 0.7703, 0.189], ["O", 0.7821, 0.9446, 0.896], ["Zr", 0.0057, 0.1484, 0.4844], ["Zr", 0.8438, 0.0603, 0.046], ["O", 0.0751, 0.4328, 0.5024], ["Zr", 0.2851, 0.1937, 0.161], ["O", 0.2834, 0.9521, 0.6222], ["O", 0.7936, 0.899, 0.6787], ["Zr", 0.8864, 0.4151, 0.4246], ["O", 0.7954, 0.4725, 0.6008], ["O", 0.2399, 0.4052, 0.7183], ["O", 0.6708, 0.9519, 0.4059], ["O", 0.9732, 0.7872, 0.5546], ["O", 0.6999, 0.0385, 0.1742], ["Zr", 0.408, 0.1582, 0.8717], ["Ta", 0.6051, 0.1657, 0.1113], ["O", 0.5645, 0.1519, 0.2955], ["O", 0.5953, 0.7721, 0.7912], ["Ta", 0.9164, 0.3604, 0.8815], ["O", 0.1973, 0.9888, 0.9205], ["O", 0.876, 0.0371, 0.4502], ["Zr", 0.1041, 0.6121, 0.4456], ["Ta", 0.7392, 0.7951, 0.8548], ["O", 0.3339, 0.7763, 0.8293], ["Ta", 0.4252, 0.503, 0.0626], ["Zr", 0.7462, 0.1069, 0.3447], ["Zr", 0.8019, 0.8613, 0.4919], ["O", 0.2058, 0.7571, 0.4619], ["O", 0.4238, 0.6746, 0.2566], ["O", 0.2802, 0.5472, 0.4192], ["O", 0.8521, 0.6891, 0.7975], ["Zr", 0.4783, 0.9829, 0.3253], ["O", 0.4891, 0.6385, 0.5034], ["O", 0.3824, 0.3628, 0.1429], ["Zr", 0.2549, 0.4374, 0.2763], ["O", 0.6561, 0.1728, 0.5499], ["O", 0.5809, 0.3861, 0.578], ["O", 0.2759, 0.5549, 0.117], ["O", 0.4305, 0.0949, 0.4719], ["Ta", 0.8777, 0.0157, 0.7572], ["O", 0.0901, 0.6092, 0.6406], ["O", 0.8874, 0.9033, 0.1067], ["O", 0.049, 0.271, 0.8085], ["O", 0.3434, 0.0551, 0.2402], ["O", 0.0056, 0.021, 0.6453], ["O", 0.9544, 0.6628, 0.1305], ["O", 0.1262, 0.382, 0.1533], ["Zr", 0.284, 0.1273, 0.5645], ["O", 0.1407, 0.8309, 0.7359], ["O", 0.7997, 0.1495, 0.7381], ["O", 0.5191, 0.8871, 0.18], ["O", 0.2672, 0.224, 0.964], ["O", 0.114, 0.1537, 0.1172], ["O", 0.2795, 0.1245, 0.7509]]}, "run_times": ["r²SCAN and HSE06 on the channel's crystal in our DFT code (8 atoms): 227 s on 16 vCPUs (AMD EPYC).", "melt, quench and vibrations of the glass with PET-MAD, 6 runs (104 atoms): 2,234 to 3,612 s each on 4 vCPUs (AMD EPYC).", "r²SCAN relaxation of the glass in our DFT code, 6 runs (104 atoms): 154 to 640 s each on 16 vCPUs (AMD EPYC, Intel Xeon).", "levels of the glass in our DFT code, once with HSE06 and twice with dielectric-dependent PBE0, 6 runs (104 atoms): 223 to 588 s each on 16 vCPUs (AMD EPYC, Intel Xeon).", "melt and quench of the insulator on the channel with PET-MAD, 10 runs (230 atoms): 1,165 to 2,558 s each on 16 vCPUs (AMD EPYC).", "r²SCAN relaxation of the stack in our DFT code, 10 runs (230 atoms): 184 to 433 s each on 16 vCPUs (AMD EPYC)."]}